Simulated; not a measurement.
{"property": "capture of carriers at a defect's level", "host": "wurtzite GaN", "formula": "GaN", "space_group": "P6_3mc", "defect": "Al on a site of Ga next to Cd on a site of Ga", "symbol": "Al_Ga–Cd_Ga", "level": "(0/-1)", "series": ["Capture at the levels of Al_Ga–Cd_Ga in wurtzite GaN", "Capture at the (0/-1) level of Al_Ga in wurtzite GaN, alone and with a neighbouring defect", "Capture at the (0/-1) level of Cd_Ga in wurtzite GaN, alone and with a neighbouring defect"], "method": "Every value is calculated by DFT, and not measured, in our plane-wave PAW DFT code. Each is under its method's name: the screened hybrid HSE06; DD-r²SCAN, which is r²SCAN with a share of 1/ε∞ = 0.184 of unscreened exact exchange; the middle-range hybrid HISS; or plain r²SCAN, whose gap is too narrow. The cell has 156 sites, on r²SCAN's lattice, with one mean-value k-point and smooth cutoffs centred on 480 eV (HSE06 and HISS) and 510 eV (DD-r²SCAN and r²SCAN). Each charge's start came from a search of many sites, shapes and spins in r²SCAN and HSE06, on an earlier build. HSE06 relaxed those starts. To find two states that a downhill path joins, one charge's structure is then given the other charge and relaxed. Each method relaxed both states at those spins, and followed each along the line through the minima, with closed shells kept unpolarised. Lower electronic states were searched for at both minima's structures, and not at the other points. The points take a looser SCF tolerance than the default, which moved a test's energy by under 0.2 meV. Where the carrier leaves its orbital on the defect, the difference of the two curves is extended as a straight line. Levels have Kumagai and Oba's correction (Phys. Rev. B 89, 195205), and count from that method's own band edges. The ions beyond the cell are added, as a second vibration that a point charge displaces, to the relaxation energies, Huang–Rhys factors, light, barriers and cross-sections. Cross-sections follow Alkauskas, Yan and Van de Walle (Phys. Rev. B 90, 075202), on each method's anharmonic curves. All take HSE06's electron–phonon coupling with the bands within 26 meV of the edge, uncorrected for the cell's charge, and a point charge's Sommerfeld factor at HSE06's harmonic mean mass. That analysis is by our own code. There is no spin–orbit coupling, dispersion term, vibrational entropy or narrowing of the gap by vibrations.", "lab_check": {"result": "This kind missed most of the marks that were set before it was compared with measurements. Only its levels passed. The figures are HSE06's, mostly for Si, Ge and GaN, and no gate oxide or silicon nitride was checked.", "levels": "Passed in HSE06 and DD-r²SCAN, and missed in the other two. 55 of 57 were found, and missed by 0.13 eV on average (10% of the gap), and by up to 0.67. DD-r²SCAN's missed by 0.13, HISS's by 0.18 and r²SCAN's by 0.28. Differences within a host missed by 0.14 eV, which is 90% of their mean size, though those over 0.2 eV had the right sign in 93% of pairs. The only three in oxides (Ga₂O₃ and ZnO) were all about 0.4 eV too shallow (34 to 71% of their depth). HSE06's gaps of GaN and AlN are 8% too narrow, and the other hybrids' 5 to 16% too wide. Oxides' gaps may be further off.", "relaxation_energies": "Missed. 20 were too large by 0.17 eV on average (53% of the measured mean), as an offset and not a factor, and the other hybrids' were larger still. In GaN about 0.07 eV of that comes from how the measured ones are defined. Changes within a host were good to 28%, and those over 0.1 eV had the right sign in 96% of pairs. Ten phonon energies were 37% too low, largely as they leave out the ions beyond the cell.", "light": "Missed. All 16 energies were too low, by 0.45 eV on average (17%; DD-r²SCAN's missed by 12% and HISS's by 11%) and by up to 1.3 in ZnO, though changes over 0.2 eV within a host all had the right sign. Ten widths in GaN were within 11% on average, but their order was unreliable.", "cross_sections": "Missed badly. 30 of 44 got a value. The 16 that release under three times their relaxation energy were off by a median factor of 10, and by up to 10⁵. The other 14 were off by a median factor of about 6,000, and by up to 10¹⁰ or more, nearly all too low, as were all 7 at attractive centres.", "barriers": "Missed. The cross-sections' own had a value for only 11, which missed by 0.02 eV on average, or as much as their size. Of the 16 classical barriers on the curves, 8 were under 0.1 eV, and the rest were 0.12 to 2.3 eV. So a high barrier or a small cross-section here doesn't show that the real capture is slow."}, "known_error": "A random sample, of 69 levels of 25 defects, was repeated in HSE06 in a cell about twice as large, at one k-point. In gaps over 2 eV the levels moved by 0.3% of the gap on average, the relaxation energies by 1.5% of their mean and the barriers by 5% of theirs. In narrower gaps those were 1.3%, 7% and 27%, the last mostly in a few cases. Cross-sections typically moved under twofold, but at worst by over 10⁵ (in Ge). By the later, fuller set of those repeats, about one in nine distances between the minima, and one in seven Huang–Rhys factors, moved by 10% or more. Searching 26 crossings in all coordinates changed their barriers by about 20% of their mean, and lowered 5 by over 0.1 eV. In a small cell, VASP's HSE06 repeated 172 sums of the two relaxation energies to 0.3% of their mean in the wider gaps, and to 0.5% in the narrower. In one more it ended in another electronic state, and was 55% higher. A barrier that rests on an extended curve is rough. Searching 61 defects again, with three times the random moves, found a lower state at 7 of their 183 stable charges (4%).", "definitions": "Q is the mass-weighted distance along the straight line from the higher charge's minimum (x = 0) to the lower's (x = 1). A charge's relaxation energy is its energy at the other's structure above its own minimum. Its phonon energy is from the cell's curvature along Q about that minimum, and its Huang–Rhys factor counts the phonons in its relaxation. A barrier on the curves is the least classical energy at which the two states meet, with the carrier at its band's edge. Tunnelling or a crossing off the line can make a real activation energy far lower, and a repulsive centre's field adds to it. Marcus's is (released − λ)²/4λ, for the mean relaxation energy λ, where the two are within twofold. A capture is inverted if it releases more than the final charge's relaxation energy. Light's energies are vertical ones, between the level and that band's edge. They're given where they lie in the gap and both charges keep the carrier on the defect, and don't show that it glows. A width is at half height, for a Gaussian. It takes one vibration along the line for all those in the cell, and so is narrower than they would give wherever soft and stiff ones both take part. A cross-section is for direct capture by many phonons alone, into one final structure, and is the coefficient over √(3kT/m), with the density-of-states mass. It leaves out capture through excited or hydrogen-like states, other vibrations, Auger capture and light, so a real one can be far larger. The carrier is taken to be in its band, though many oxides trap holes by themselves. A host's atom between the sites, with an empty site beside it, has sometimes just swung aside by about 1 Å, with its bonds whole. A small v is a vacancy.", "band_gap_eV": {"HSE06": 3.21, "DD-r²SCAN": 3.69, "HISS": 4.06, "r²SCAN": 2.36}, "level_above_valence_band_eV": {"HSE06": 0.48, "DD-r²SCAN": 0.73, "HISS": 0.76, "r²SCAN": 0.23}, "distance_between_the_minima_u½Å": {"HSE06": 1.31, "DD-r²SCAN": 1.45, "HISS": 1.77, "r²SCAN": 0.64}, "longest_move_of_an_atom_Å": {"HSE06": 0.06, "DD-r²SCAN": 0.07, "HISS": 0.1, "r²SCAN": 0.03}, "part_of_each_relaxation_energy_from_ions_beyond_the_cell_eV": 0.14, "states": [{"charge": 0, "net_spin_μB": 1, "structure_in_HSE06": "One Al lies on a 4-fold site of Ga, with 4 N at 1.85 to 1.90 Å. One Cd lies on a 4-fold site of Ga, with 4 N at 2.14 to 2.27 Å. Those two atoms are 3.23 Å apart.", "relaxation_is_a_rough_one_from_an_extended_curve_in": "HSE06 and DD-r²SCAN", "relaxation_energy_eV": {"HSE06": 0.33, "DD-r²SCAN": 0.38, "HISS": 0.52, "r²SCAN": 0.19}, "phonon_energy_meV": {"HSE06": 31, "DD-r²SCAN": 32, "HISS": 32, "r²SCAN": 31}, "Huang_Rhys_factor": {"HSE06": 7.6, "DD-r²SCAN": 9.1, "HISS": 13.0, "r²SCAN": 3.1}}, {"charge": -1, "net_spin_μB": 0, "structure_in_HSE06": "One Al lies on a 4-fold site of Ga, with 4 N at 1.85 to 1.91 Å. One Cd lies on a 4-fold site of Ga, with 4 N at 2.18 to 2.19 Å. Those two atoms are 3.19 Å apart.", "relaxation_energy_eV": {"HSE06": 0.44, "DD-r²SCAN": 0.51, "HISS": 0.66, "r²SCAN": 0.22}, "phonon_energy_meV": {"HSE06": 39, "DD-r²SCAN": 39, "HISS": 39, "r²SCAN": 40}, "Huang_Rhys_factor": {"HSE06": 9.2, "DD-r²SCAN": 11.0, "HISS": 15.0, "r²SCAN": 3.5}}], "electron_capture": {"reaction": "Al_Ga–Cd_Ga(0) + e⁻ → Al_Ga–Cd_Ga(-1)", "centre": "neutral", "energy_released_eV": {"HSE06": 2.73, "DD-r²SCAN": 2.96, "HISS": 3.3, "r²SCAN": 2.14}, "barrier_rests_on_an_extended_curve_in": "r²SCAN", "Marcus's_barrier_eV": {"HSE06": "over 2.5", "DD-r²SCAN": "over 2.5", "HISS": "over 2.5", "r²SCAN": "over 2.5"}, "emitted_light_eV": {"HSE06": 2.29, "DD-r²SCAN": 2.45, "HISS": 2.64, "r²SCAN": 1.92}, "its_width_at_0_K_eV": {"HSE06": 0.38, "DD-r²SCAN": 0.4, "HISS": 0.43, "r²SCAN": 0.31}, "absorbed_light_that_frees_the_carrier_eV": {"HISS": 3.81, "r²SCAN": 2.33}, "doubts_on_the_cross_section": "In HSE06 the capture releases over three times its relaxation energy, where one vibration gives far too little, and other routes usually take over. The coupling along the line is very weak, as it is where symmetry forbids it, so other vibrations, or a band just past the edge, may carry the capture.", "direct_multiphonon_cross_section_at_300_K_cm²": {"HSE06": "under 1e-24", "DD-r²SCAN": "under 1e-24", "HISS": "under 1e-24", "r²SCAN": "under 1e-24"}, "in_HSE06": {"coupling_eV_per_u½Å": 0.0024, "coupling_taken_at": "Al_Ga–Cd_Ga(0)", "Sommerfeld_factor_at_300_K": 1.0}}, "hole_capture": {"reaction": "Al_Ga–Cd_Ga(-1) + h⁺ → Al_Ga–Cd_Ga(0)", "centre": "attractive", "energy_released_eV": {"HSE06": 0.48, "DD-r²SCAN": 0.73, "HISS": 0.76, "r²SCAN": 0.23}, "barrier_rests_on_an_extended_curve_in": "HSE06, DD-r²SCAN, HISS and r²SCAN", "barrier_on_the_curves_eV": {"HSE06": 0.02, "DD-r²SCAN": 0.09, "HISS": 0.04, "r²SCAN": 0.0}, "Marcus's_barrier_eV": {"HSE06": 0.01, "DD-r²SCAN": 0.05, "HISS": 0.01, "r²SCAN": 0.0}, "emitted_light_eV": {"HISS": 0.24}, "absorbed_light_that_frees_the_carrier_eV": {"HSE06": 0.92, "DD-r²SCAN": 1.24, "HISS": 1.42, "r²SCAN": 0.45}, "doubts_on_the_cross_section": "A value over 3.2e-14 cm² passes what s-wave scattering allows at 300 K, so it only shows that the capture is very fast.", "direct_multiphonon_cross_section_at_300_K_cm²": {"HSE06": 6.9e-13, "DD-r²SCAN": 1.9e-13, "HISS": 6.8e-13, "r²SCAN": 3.1e-13}, "its_range_among_the_hybrids_in_decades": 0.6, "in_HSE06": {"coupling_eV_per_u½Å": 0.1, "coupling_taken_at": "Al_Ga–Cd_Ga(0)", "Sommerfeld_factor_at_300_K": 12.0, "coefficient_at_300_K_cm³_per_s": 7e-06, "cross_section_cm²": {"150 K": 1.3e-12, "450 K": 4.9e-13}, "its_activation_energy_near_300_K_eV": -0.02}}, "agreement_between_methods": {"the_level_lies": {"in the gap's lower half": "HSE06, DD-r²SCAN, HISS and r²SCAN"}, "the_lower_barrier_on_the_curves_is": {"the hole's": "HSE06, DD-r²SCAN, HISS and r²SCAN"}, "the_electron's_capture_is": {"inverted": "HSE06, DD-r²SCAN, HISS and r²SCAN"}, "the_hole's_capture_is": {"inverted": "HSE06, DD-r²SCAN, HISS and r²SCAN"}, "range_of_λ_among_the_hybrids_as_percent_of_its_mean": 42}, "atoms_in_HSE06": {"orbital_that_takes_the_carrier": "By Löwdin's projections at x = 0.5 and one k-point, which can make like atoms differ, it has 43% on N7 (mostly p) and 6% on N6 (mostly p), and 9% on the half of the atoms that is furthest from the defect.", "bonds_and_near_distances_that_change_most_Å_from_0_to_-1": ["N7–Cd1 2.270 → 2.177", "Ga3–N7 1.954 → 1.898", "Ga2–N7 1.943 → 1.890", "Ga1–N7 1.942 → 1.890", "N5–Cd1 2.143 → 2.178", "N6–Cd1 2.144 → 2.178"], "columns": "atom | place at x = 0, in Å from the defect's middle | move to x = 1, in Å | moments at x = 0 and 1, in μB | Bader charges likewise", "nearest_atoms": ["Al1 | -0.83 -0.48 1.30 | 0.01 0.01 -0.01 | 0.00 0.00 | 2.48 2.48", "Cd1 | 0.83 0.48 -1.30 | -0.05 -0.03 -0.02 | 0.07 0.00 | 1.02 1.00", "N1 | 0.72 0.42 0.85 | 0.01 0.01 0.02 | 0.04 0.00 | -1.83 -1.87", "N2 | -0.84 -0.48 3.20 | 0.00 0.00 0.00 | 0.00 0.00 | -1.88 -1.88", "N4 | -2.37 0.42 0.64 | 0.00 0.00 -0.01 | 0.00 0.00 | -1.87 -1.88", "N5 | 0.76 2.48 -2.06 | 0.02 0.02 0.01 | 0.04 0.00 | -1.63 -1.66", "N6 | 2.53 -0.58 -2.06 | 0.03 0.01 0.01 | 0.05 0.00 | -1.63 -1.66", "N7 | -1.02 -0.59 -2.07 | 0.02 0.01 0.01 | 0.51 0.00 | -1.36 -1.66", "Ga1 | -0.82 -2.36 -1.31 | -0.02 0.05 -0.03 | 0.01 0.00 | 1.69 1.69", "Ga2 | -2.46 0.48 -1.30 | 0.03 -0.05 -0.03 | 0.01 0.00 | 1.69 1.69", "Ga3 | -0.82 -0.47 -4.01 | -0.02 -0.01 0.06 | 0.01 0.00 | 1.69 1.69"]}, "curves_in_HSE06": {"columns": "x | Q in u½Å | the cell's energy in eV above its own minimum, of Al_Ga–Cd_Ga(0) | of Al_Ga–Cd_Ga(-1). Brackets mark a point that the curve leaves out, as one charge's electrons are changing their state there or before it, and a dash one that wasn't obtained.", "points": ["-3.51 | -4.58 | 2.590 | 5.240", "-2.56 | -3.35 | 1.395 | 3.406", "-1.68 | -2.20 | 0.602 | 2.005", "-0.84 | -1.10 | 0.149 | 0.980", "0.00 | 0.00 | 0.000 | 0.299", "0.25 | 0.33 | 0.012 | 0.170", "0.50 | 0.65 | 0.048 | 0.076", "0.75 | 0.98 | 0.105 | 0.019", "1.00 | 1.31 | (0.178) | 0.000", "1.68 | 2.19 | (0.428) | 0.146", "2.36 | 3.09 | – | 0.612", "3.04 | 3.97 | – | 1.413", "3.72 | 4.87 | – | 2.615"]}, "host_crystal": {"primitive_cell_Å": ["3.1839 0.0000 0.0000", "-1.5920 2.7574 0.0000", "0.0000 0.0000 5.1846"], "supercell_matrix": [[3, -1, 1], [-2, -3, 2], [1, -2, -2]], "nearest_image_Å": 12.6, "means_over_directions_in_r²SCAN": {"optical_permittivity": 5.43, "static_permittivity": 9.95, "mean_longitudinal_optical_phonon_meV": 91}, "masses_of_one_band_and_valley_in_HSE06": {"electron": {"density_of_states": 0.2, "harmonic_mean": 0.2}, "hole": {"density_of_states": 1.4, "harmonic_mean": 0.51}}}, "run_times": ["HSE06 relaxation and search for lower electronic states in our DFT code, 3 runs (156 atoms): 18 to 24 s each on one H100.", "HSE06 in our DFT code: both charges' relaxations, the points of both curves, and the searches for lower electronic states (156 atoms): 164 s on one H100.", "HSE06 relaxation of the perfect supercell, and band edges in the primitive cell, in our DFT code (156 atoms): 19 s on one H200.", "HSE06 electron–phonon couplings with the band edges in our DFT code (156 atoms): 119 s on one H100.", "DD-r²SCAN in our DFT code: both charges' relaxations, the points of both curves, and the searches for lower electronic states (156 atoms): 196 s on one H100.", "DD-r²SCAN relaxation of the perfect supercell, and band edges in the primitive cell, in our DFT code (156 atoms): 17 s on one H200.", "HISS in our DFT code: both charges' relaxations, the points of both curves, and the searches for lower electronic states (156 atoms): 225 s on one H100.", "HISS relaxation of the perfect supercell, and band edges in the primitive cell, in our DFT code (156 atoms): 28 s on one H200.", "r²SCAN in our DFT code: both charges' relaxations, the points of both curves, and the searches for lower electronic states (156 atoms): 692 s on 32 vCPUs (AMD EPYC 9755).", "r²SCAN relaxation of the perfect supercell, and band edges in the primitive cell, in our DFT code (156 atoms): 12 s on one H200."]}